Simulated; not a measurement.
{"formula": "Ge2As2Te5", "space_group": "P-3m1", "property": "one free layer's structure and bands, and the energy to peel it off the crystal", "method": {"name": "r²SCAN+rVV10, with HSE06 for the gap that is marked so", "program": "dft", "known_error": "In our tests its exfoliation energies lay within the wide scatter of measurements for three crystals and 35% under the one measurement for a fourth, the gaps of 11 monolayers were on average a fifth narrower than tunnelling spectra give on a substrate (which itself narrows them), and the ionisation energies of three dichalcogenides were within 0.15 eV of the usual values on a substrate, so that with the narrow gaps their affinities came out 0.4 to 0.6 eV too large, while wide-gap BN's ionisation energy was 1.5 eV too small. Those tests were all without HSE06."}, "notes": ["The layer's other figures leave out spin–orbit coupling.", "The shortest contact between the crystal's layers is Te–Te.", "The layer was relaxed with about 14 Å of vacuum between its images, keeping its symmetry, and wasn't tested for distortions or unstable vibrations. Its cell is converged to about 0.3% by its stress, with any steps made between relaxations in fixed cells.", "The space group and the ground state are the bulk crystal's, as are the sizes of the errors in the later notes, though their warnings about the method hold for the layer too.", "The remaining notes are on the crystal's structure and ground state.", "The ground state's two gaps alone don't show whether spin–orbit coupling has inverted the bands.", "With spin–orbit coupling a gap in r²SCAN+rVV10 is usually too narrow, unless the bands are inverted, so it needn't be nearer the real one than the gap without."], "caution": "Some of these results are doubtful; see the notes after them.", "structure": {"free_layer": {"layer_group_in_its_standard_setting": "p-3m1", "cell": {"a": 4.1, "b": 4.1, "gamma": 120.0}, "columns": ["element", "x", "y", "height_Å"], "atoms": [["Ge", 0.3333, 0.6667, -1.771], ["Ge", 0.6667, 0.3333, 1.771], ["As", 0.0, 0.0, -5.353], ["As", 0.0, 0.0, 5.353], ["Te", 0.3333, 0.6667, -6.888], ["Te", 0.6667, 0.3333, -3.491], ["Te", 0.0, 0.0, 0.0], ["Te", 0.3333, 0.6667, 3.491], ["Te", 0.6667, 0.3333, 6.888]], "relaxed_in": "r²SCAN+rVV10"}, "bulk_crystal": {"cell": {"a": 4.117, "c": 16.741}, "sites": [["Ge", "2d", "1/3", "2/3", 0.1053], ["As", "2c", 0, 0, 0.3181], ["Te", "1a", 0, 0, 0], ["Te", "2d", "1/3", "2/3", 0.4101], ["Te", "2d", "1/3", "2/3", 0.7925]], "relaxed_in": "r²SCAN+rVV10", "starting_structure": "a calculated one from the Materials Project"}}, "values": {"exfoliation_energy_meV_per_Å2": 20.6, "exfoliation_energy_meV_per_atom": 34, "layer_band_gap_eV": 0.43, "layer_gap_is_direct": false, "layer_least_direct_gap_eV": 0.53, "layer_valence_top_at": "a point 0.1 of the way from Γ to K", "layer_conduction_bottom_at": "a point 0.2 of the way from Γ to K", "layer_band_gap_hse06_eV": 0.61, "layer_band_gap_with_spin_orbit_eV": 0.36, "layer_ionisation_energy_eV": 4.72, "layer_electron_affinity_eV": 4.29, "layer_magnetic_order": "none", "layer_thickness_between_outermost_nuclei_Å": 13.78, "layer_strain_when_freed_percent": -0.4, "layer_spacing_in_the_crystal_Å": 16.74, "shortest_contact_between_layers_Å": 3.84}, "ground_state": {"method": "r²SCAN+rVV10", "program": "dft", "energy_above_hull_meV_per_atom": 30, "magnetic_order": "none"}, "notes_on_the_results": {"notes": ["Where the edges lie is less sure than the gap, since other valleys may come close.", "In HSE06, by the DFT code, at the same positions and without spin–orbit coupling, the layer's gap is 0.61 eV, direct or nearly so. The crystal's gap in HSE06 is 0.48 eV.", "In the DFT code's r²SCAN+rVV10, the layer's gap is 0.36 eV with spin–orbit coupling and 0.43 eV without.", "The remaining notes are on the crystal's structure and ground state.", "In r²SCAN+rVV10, a gap as narrow as this crystal's is often half the real one, or less."]}, "run_times": {"this_property": ["r²SCAN+rVV10 single point, 7 runs (9 atoms): from 11 s to 25 s (both of those: 192 k-points) on 4 vCPUs (AMD EPYC), summing to 1.8 min.", "r²SCAN+rVV10 single point (9 atoms, 192 k-points): 9 s on 16 vCPUs (AMD EPYC).", "r²SCAN+rVV10 relaxation in a fixed cell, 3 runs (9 atoms, 64 k-points, cell with vacuum, 3 steps): 28 to 34 s each on 16 vCPUs (AMD EPYC), summing to 96 s.", "r²SCAN+rVV10 single point with band energies, 10 runs (9 atoms, 64 k-points, cell with vacuum): from 6 s (bands at 52 k-points) to 25 s (bands at 83 k-points) on 16 vCPUs, summing to 2.6 min.", "r²SCAN+rVV10 single point with band energies, 2 runs (9 atoms, 64 k-points, bands at 21 k-points, cell with vacuum): 19 to 21 s each on 4 vCPUs (AMD EPYC).", "HSE06 single point with band energies, 5 runs (9 atoms): from 2.5 min (98 k-points, bands at 7 k-points) to 6.6 min (98 k-points, bands at 21 k-points) on 16 vCPUs, summing to 24 min.", "r²SCAN+rVV10+SOC single point with band energies (9 atoms, 36 k-points, bands at 13 k-points, cell with vacuum): 28 s on 16 vCPUs (AMD EPYC).", "Together these used 7.8 vCPU-hours."]}}